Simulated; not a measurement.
{"formula": "Cd5TeS4", "space_group": "I-4m2", "property": "orbital make-up of the electronic states", "method": {"name": "r²SCAN+rVV10, with Löwdin's projections of the states", "program": "our DFT code", "known_error": "In our tests on 61 crystals, our DFT code and VASP agreed within 0.05 eV on a centre and 1 point on a share nine times in ten, but another choice of orbitals often changes a share by 10 to 60% of itself, and typically moves a centre by 0.1 eV, or by 0.3 for an early metal's d and 0.7 for a metal's p."}, "notes": ["Our DFT code projects the states on free atoms' orbitals, made orthogonal by Löwdin's method, and our own script averages over energy, so counts and shares are approximate.", "A shell's centre is the mean energy of the middle 80% of its filled states, over all its element's atoms, and its marks are the means around their 10% and 90% points. Its count includes its share of the bonds, so a formally empty shell has one too.", "In our tests against measurement (in arXiv:1505.05245 and arXiv:2007.11150), r²SCAN put the d states of Zn and Cd 1.6 to 3.2 eV too high.", "Energies are from the valence-band top, and states are counted down to −17 eV. A shell may have gaps between its marks, so its centre is a mean and needn't be a level. Weight in a distant band can pull a mark far out, and the centre too.", "The shares of the highest filled and the lowest empty state are means over any states that are degenerate with them. Those within 0.3 eV can differ, since a flatter band nearby can outweigh that state.", "These states are calculated without spin–orbit coupling, which would split Te 5p.", "The remaining notes are on the crystal's structure and ground state.", "Without spin–orbit coupling, a narrow gap in r²SCAN+rVV10 of a compound of Sb, Te, Hg or Tl can be too wide as well as too narrow.", "With spin–orbit coupling a gap in r²SCAN+rVV10 is usually too narrow, so it needn't be nearer the real one than the gap without."], "caution": "Some of these results are doubtful; see the notes after them.", "values": {"filled_shells": {"Cd 4d": {"electrons_per_atom": 10.0, "centre_eV": -8.18, "lower_mark_eV": -8.4, "upper_mark_eV": -7.7}, "Te 5s": {"electrons_per_atom": 1.9, "centre_eV": -10.65, "lower_mark_eV": -11.1, "upper_mark_eV": -6.7}, "Te 5p": {"electrons_per_atom": 5.1, "centre_eV": -1.82, "lower_mark_eV": -4.6, "upper_mark_eV": -0.3}, "S 3p": {"electrons_per_atom": 5.2, "centre_eV": -2.63, "lower_mark_eV": -5.4, "upper_mark_eV": -1.3}}, "shares_within_0.3_eV_of_the_valence_band_top_percent": {"Te 5p": 82, "S 3p": 10, "Cd 4d": 4, "the rest": 4}, "shares_within_0.3_eV_of_the_conduction_band_bottom_percent": {"S 3p": 7, "Te 5s": 4, "Te 5p": 3, "the rest": 86}, "shares_of_the_highest_filled_state_percent": {"Te 5p": 93, "Cd 4d": 3, "the rest": 4}, "shares_of_the_lowest_empty_state_percent": {"Te 5s": 5, "the rest": 94}}, "structure": {"cell": {"a": 4.256, "c": 29.538}, "sites": [["Cd", "2a", 0, 0, 0], ["Cd", "4e", 0, 0, 0.1896], ["Cd", "4e", 0, 0, 0.4056], ["Te", "2c", 0, 0.5, 0.25], ["S", "4f", 0, 0.5, 0.0472], ["S", "4f", 0, 0.5, 0.6418]], "relaxed_in": "r²SCAN+rVV10", "starting_structure": "a calculated one from the Materials Project"}, "ground_state": {"method": "r²SCAN+rVV10", "program": "our DFT code", "energy_above_hull_meV_per_atom": 23, "magnetic_order": "none"}, "notes_on_the_results": {"notes": ["The rest of the states lies in shells that aren't named, such as most elements' outer s, or in no orbital, as between the atoms. At the conduction-band bottom it is so large that the named shells are a poor description. Most metals' empty p shells aren't projected on, so their neighbours' counts and shares take in part of that weight.", "The remaining notes are on the crystal's structure and ground state.", "Learned potentials relaxed some other structures of this formula and put them higher, and DFT didn't calculate them, so one may still be lower."]}, "run_times": {"this_property": ["Our DFT code, r²SCAN+rVV10 single point with density of states (10 atoms, 7×7×7 k-mesh, 13×13×13 k-mesh for the density of states): 41 s on 16 vCPUs (AMD EPYC)."]}}